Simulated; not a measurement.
{"material": "amorphous SiO₂/largely crystalline HfO₂ with an oxide layer of 75% Ra and 25% Ta", "family": "dipole layers between amorphous silica and largely crystalline hafnia", "design": {"dopant": "Ra", "codopant": "Ta", "share": 25}, "added_cations_1e14_per_cm2": {"Ra": 5.44, "Ta": 1.81}, "method": "Learned potentials made this structure. NEP89 quenched the two films, and PET-MAD relaxed them, and then, with every mass set to 25 u, melted the middle of the stack at 5000 K, held it at 3200 K for 4.5 ps, cooled it to 1400 K in 9 ps and then to 100 K, and relaxed it. r²SCAN at 500 eV (PAW, Γ point, dipole correction) then relaxed it for up to 12 steps, towards 0.12 eV/Å. Atoms tagged 0 stayed where the potentials put them, and those tagged 2 moved as one body. The undoped stacks' and crystalline oxides' values were calculated beforehand in the DFT code, with the same PAW files. A threshold shift is the vacuum step of a blank, which is the same stack with a layer of HfO₂, less this stack's.", "check_against_measurements": "This method missed its check: for six elements, differences between mean shifts were 0.32 V off, where 0.25 was allowed and predicting no change gives 0.44. That supports a large change's direction, and not its size. The other quantities are unchecked. No measured shift was compared for Ra.", "limits": "There is no silicon channel, gate metal or fixed charge, and the layer was put at the interface by hand. The potentials have no explicit long-range electrostatics. PET-MAD's energies favour large dipoles more than r²SCAN's do, so it probably exaggerates differences between layers. The slab's free faces can set its gap. The melt's height is fixed by an assumed volume for each oxide, which the added thickness mostly repeats.", "note": "This is one small glass. Its step scatters from glass to glass by 0.6 to 1.2 V, depending on the layer, so only the mean of many is a prediction. A state's shares are as the DFT code divides it among the atoms, and another division would give other shares.", "zero_of_the_shifts": "The blank only adds HfO₂ to HfO₂, which should shift nothing, yet its vacuum step lies 0.26 ± 0.05 V from that of the stack with no layer, for an unknown cause. So the zero of these shifts is unsure by about that much, and those from the blank were mostly more negative than the measured ones.", "threshold_shift_of_all_cells_V": {"mean": -0.951, "standard_error": 0.089, "cells": 128, "mean_from_the_stack_with_no_layer": -0.686}, "r2SCAN": {"vacuum_step_hafnia_less_silica_eV": -0.521, "slab_gap_eV": 3.726, "highest_filled_state_shares": {"O": 0.93, "Si": 0.02, "Hf": 0.01, "Ra": 0.04, "Ta": 0.0}, "lowest_empty_state_shares": {"O": 0.4, "Si": 0.0, "Hf": 0.59, "Ra": 0.0, "Ta": 0.0}, "threshold_shift_V": -0.875, "largest_force_left_eV_per_angstrom": 0.105, "dopants": {"Ra": {"effective_coordination_number": 6.56, "oxygen_bond_angstrom": 2.866, "share_of_its_oxygens_on_Si": 0.29, "share_of_its_oxygens_on_Hf": 0.71}, "Ta": {"effective_coordination_number": 4.47, "oxygen_bond_angstrom": 1.917, "share_of_its_oxygens_on_Si": 0.0, "share_of_its_oxygens_on_Hf": 0.7}}, "Si_O_Si_bridges": 44, "oxygens_on_one_Si": 8, "O_O_bonds": 0}, "structure_from_the_learned_potentials": {"cell_angstrom": [10.5, 10.5, 30.0], "elements": "O O Si O Si O O O O O Si Si O O O O O O O Si O O Si O O O O O Si O O O O Si O Si O Si O O Si O O O Si O O O Si O Si Si Si Si Si O O O O O O O O O Si Si Si Si O Si O Si O O O Hf O O O O O O O Hf Hf O O O O O Hf Hf O O O O O O Hf Hf O O Hf O Hf O O Hf Hf O Hf Hf O O Hf O Hf O O Hf O O O O O O Hf O Hf O O Hf O O O Hf O Hf Hf O O Hf Hf O Ra O O O O Ra O O O Ra O Ta Ra Ra O O Ta Ra O", "tags": "1110110010000111110001001100101010111010100110110100000000110000011111112122121211122221112122111121111112211221122212222121222211221112112221121111111111111111111", "positions_angstrom": [[2.108, 3.611, 12.059], [10.224, 4.686, 9.523], [2.367, 0.412, 9.425], [2.556, 7.418, 8.699], [2.316, 2.04, 11.814], [9.577, 2.615, 13.703], [2.048, 0.667, 7.872], [3.734, 3.728, 5.938], [1.606, 9.549, 9.845], [0.396, 8.59, 7.654], [4.088, 7.032, 8.349], [5.14, 9.681, 6.82], [4.251, 5.845, 7.261], [6.246, 1.626, 10.304], [3.944, 1.825, 11.911], [7.609, 3.932, 12.642], [0.125, 7.334, 9.85], [0.746, 5.723, 11.732], [7.866, 5.01, 7.549], [4.957, 4.532, 6.623], [5.914, 10.472, 8.021], [8.17, 0.036, 9.311], [1.022, 4.642, 8.512], [4.654, 8.32, 7.559], [5.552, 10.391, 12.05], [6.485, 8.807, 10.189], [7.579, 8.41, 7.85], [7.849, 2.363, 8.289], [8.995, 9.007, 13.205], [9.134, 9.117, 5.778], [1.354, 1.184, 12.775], [1.551, 3.405, 7.6], [7.147, 4.21, 9.953], [1.189, 8.236, 9.002], [7.357, 8.647, 12.833], [10.129, 5.973, 10.557], [4.952, 7.903, 12.08], [7.139, 3.821, 8.369], [3.413, 5.837, 11.788], [9.204, 5.132, 5.406], [2.129, 5.005, 11.27], [6.347, 9.361, 5.744], [3.873, 10.435, 6.146], [2.217, 4.882, 9.637], [6.184, 8.919, 11.756], [7.524, 7.031, 5.663], [6.074, 5.689, 11.808], [1.828, 1.668, 10.294], [2.306, 0.413, 6.288], [3.949, 0.273, 9.846], [7.704, 5.474, 6.001], [7.001, 9.549, 8.844], [0.225, 5.644, 5.794], [2.143, 3.384, 6.058], [7.676, 8.526, 6.224], [5.615, 3.677, 7.84], [6.231, 4.824, 5.594], [2.024, 1.841, 5.555], [4.863, 6.631, 9.691], [8.862, 1.908, 10.907], [0.423, 7.21, 5.338], [0.58, 5.734, 7.388], [1.295, 9.807, 5.623], [1.266, 4.502, 5.229], [0.193, 8.676, 6.063], [4.782, 6.496, 11.283], [7.434, 4.89, 11.377], [7.821, 1.554, 9.737], [8.646, 5.974, 11.197], [8.212, 3.395, 14.106], [7.595, 8.519, 16.136], [4.936, 0.957, 10.951], [9.108, 6.861, 22.936], [2.077, 8.41, 17.281], [7.358, 9.614, 24.71], [5.611, 8.325, 24.33], [3.767, 0.325, 21.111], [2.112, 4.341, 22.746], [0.436, 0.285, 21.091], [3.862, 1.931, 24.768], [3.518, 0.454, 16.081], [3.775, 5.485, 15.83], [3.806, 5.804, 21.062], [9.114, 3.082, 24.334], [0.36, 0.497, 23.235], [5.616, 4.333, 22.749], [0.364, 1.931, 24.763], [7.244, 6.942, 18.738], [0.848, 3.057, 20.584], [10.209, 2.599, 16.876], [9.109, 8.326, 24.328], [9.016, 10.255, 20.135], [3.855, 9.615, 24.704], [7.359, 7.173, 24.756], [3.35, 3.05, 20.71], [9.328, 1.684, 19.504], [5.348, 4.544, 19.22], [4.369, 6.781, 18.209], [7.36, 5.742, 23.23], [9.845, 1.061, 12.435], [9.484, 8.26, 20.22], [5.351, 1.616, 19.4], [9.027, 6.352, 19.87], [9.424, 4.372, 19.281], [5.626, 10.144, 20.231], [3.857, 7.175, 24.756], [3.86, 4.37, 24.702], [2.137, 4.748, 20.673], [3.819, 1.462, 17.659], [0.356, 9.616, 24.7], [3.858, 5.744, 23.23], [5.651, 6.511, 19.982], [7.378, 5.923, 21.046], [7.364, 1.929, 24.771], [3.861, 0.497, 23.242], [0.362, 4.372, 24.697], [9.219, 3.143, 20.854], [5.614, 9.584, 22.751], [2.111, 6.864, 22.932], [5.614, 3.079, 24.336], [2.113, 1.611, 22.948], [9.613, 9.811, 18.062], [5.61, 6.857, 22.94], [1.942, 4.901, 18.692], [2.108, 9.587, 22.746], [9.112, 4.336, 22.746], [2.113, 3.083, 24.332], [5.613, 1.608, 22.954], [2.123, 1.396, 20.728], [7.352, 0.306, 21.154], [9.111, 1.612, 22.95], [7.362, 0.494, 23.243], [0.42, 5.86, 21.034], [9.586, 6.924, 17.883], [5.013, 8.283, 20.414], [2.109, 8.327, 24.325], [4.963, 2.999, 17.059], [5.4, 3.186, 20.652], [0.359, 5.746, 23.224], [7.365, 4.37, 24.704], [9.104, 9.587, 22.749], [3.797, 4.634, 17.484], [0.806, 3.03, 18.338], [0.36, 7.176, 24.752], [0.61, 0.202, 15.946], [7.318, 3.055, 20.896], [7.245, 9.648, 18.951], [1.93, 1.201, 18.764], [4.706, 8.368, 15.646], [5.956, 0.18, 14.841], [8.973, 10.47, 14.023], [2.47, 3.032, 17.188], [9.646, 7.819, 14.016], [6.089, 6.276, 14.82], [7.145, 2.443, 14.844], [8.308, 8.414, 17.787], [1.79, 8.32, 20.243], [7.661, 3.007, 17.472], [9.668, 9.609, 11.859], [8.426, 4.698, 15.076], [3.898, 8.417, 17.278], [0.167, 5.995, 15.476], [4.438, 9.924, 18.365]]}, "structure_after_r2SCAN": {"cell_angstrom": [10.5, 10.5, 30.0], "elements": "O O Si O Si O O O O O Si Si O O O O O O O Si O O Si O O O O O Si O O O O Si O Si O Si O O Si O O O Si O O O Si O Si Si Si Si Si O O O O O O O O O Si Si Si Si O Si O Si O O O Hf O O O O O O O Hf Hf O O O O O Hf Hf O O O O O O Hf Hf O O Hf O Hf O O Hf Hf O Hf Hf O O Hf O Hf O O Hf O O O O O O Hf O Hf O O Hf O O O Hf O Hf Hf O O Hf Hf O Ra O O O O Ra O O O Ra O Ta Ra Ra O O Ta Ra O", "tags": "1110110010000111110001001100101010111010100110110100000000110000011111112122121211122221112122111121111112211221122212222121222211221112112221121111111111111111111", "positions_angstrom": [[2.136, 3.64, 12.023], [10.216, 4.678, 9.504], [2.358, 0.418, 9.432], [2.556, 7.418, 8.699], [2.336, 2.069, 11.807], [9.681, 2.781, 13.661], [2.048, 0.667, 7.872], [3.734, 3.728, 5.938], [1.606, 9.55, 9.837], [0.396, 8.59, 7.654], [4.088, 7.032, 8.349], [5.14, 9.681, 6.82], [4.251, 5.845, 7.261], [6.254, 1.626, 10.284], [3.965, 1.874, 11.862], [7.703, 3.966, 12.578], [0.122, 7.334, 9.825], [0.719, 5.726, 11.702], [7.866, 5.01, 7.549], [4.957, 4.532, 6.623], [5.914, 10.472, 8.021], [8.173, 0.036, 9.302], [1.022, 4.642, 8.512], [4.654, 8.32, 7.559], [5.537, 10.412, 12.026], [6.472, 8.817, 10.178], [7.579, 8.41, 7.85], [7.849, 2.363, 8.289], [8.976, 9.216, 13.172], [9.134, 9.117, 5.778], [1.39, 1.232, 12.788], [1.551, 3.405, 7.6], [7.121, 4.233, 9.933], [1.189, 8.236, 9.002], [7.381, 8.707, 12.792], [10.108, 5.978, 10.531], [4.97, 7.916, 12.07], [7.139, 3.821, 8.369], [3.381, 5.906, 11.751], [9.204, 5.132, 5.406], [2.118, 5.038, 11.257], [6.347, 9.361, 5.744], [3.873, 10.435, 6.146], [2.214, 4.894, 9.62], [6.181, 8.95, 11.75], [7.524, 7.031, 5.663], [6.052, 5.677, 11.81], [1.823, 1.681, 10.29], [2.306, 0.413, 6.288], [3.944, 0.28, 9.827], [7.704, 5.474, 6.001], [7.001, 9.549, 8.844], [0.225, 5.644, 5.794], [2.143, 3.384, 6.058], [7.676, 8.526, 6.224], [5.615, 3.677, 7.84], [6.231, 4.824, 5.594], [2.024, 1.841, 5.555], [4.872, 6.634, 9.683], [8.884, 1.994, 10.834], [0.423, 7.21, 5.338], [0.58, 5.734, 7.388], [1.295, 9.807, 5.623], [1.266, 4.502, 5.229], [0.193, 8.676, 6.063], [4.785, 6.509, 11.284], [7.427, 4.922, 11.354], [7.827, 1.556, 9.725], [8.611, 6.032, 11.114], [8.34, 3.617, 14.093], [7.484, 8.946, 16.046], [4.934, 0.97, 10.926], [8.855, 7.235, 22.852], [1.849, 8.652, 16.783], [7.105, 9.987, 24.626], [5.358, 8.698, 24.246], [3.508, 0.659, 21.05], [1.86, 4.715, 22.663], [0.187, 0.682, 21.032], [3.609, 2.305, 24.685], [3.418, 0.438, 16.182], [3.848, 5.658, 15.738], [3.561, 6.157, 20.949], [8.862, 3.456, 24.251], [0.107, 0.871, 23.152], [5.363, 4.706, 22.666], [0.111, 2.305, 24.68], [7.028, 7.356, 18.649], [0.616, 3.413, 20.472], [10.04, 3.009, 16.779], [8.856, 8.699, 24.245], [8.805, 10.628, 20.055], [3.603, 9.989, 24.62], [7.107, 7.547, 24.673], [3.132, 3.402, 20.707], [9.096, 2.069, 19.417], [5.11, 4.902, 19.027], [4.114, 7.35, 18.106], [7.107, 6.116, 23.146], [9.859, 1.235, 12.398], [9.281, 8.648, 20.133], [5.076, 1.981, 19.384], [8.777, 6.754, 19.806], [9.145, 4.783, 19.233], [5.394, 10.479, 20.194], [3.604, 7.549, 24.672], [3.607, 4.744, 24.618], [1.888, 5.102, 20.557], [3.662, 1.671, 17.675], [0.103, 9.99, 24.617], [3.606, 6.118, 23.146], [5.366, 6.937, 19.742], [7.092, 6.295, 20.942], [7.111, 2.303, 24.687], [3.608, 0.871, 23.158], [0.109, 4.746, 24.614], [8.961, 3.536, 20.748], [5.361, 9.957, 22.668], [1.858, 7.237, 22.848], [5.362, 3.453, 24.253], [1.86, 1.985, 22.864], [9.416, 10.214, 17.989], [5.357, 7.231, 22.856], [1.785, 5.151, 18.548], [1.855, 9.961, 22.662], [8.86, 4.71, 22.663], [1.86, 3.457, 24.248], [5.36, 1.982, 22.871], [1.883, 1.758, 20.667], [7.129, 0.656, 21.086], [8.858, 1.986, 22.867], [7.109, 0.868, 23.159], [0.202, 6.222, 20.954], [9.356, 7.291, 17.815], [4.797, 8.624, 20.456], [1.856, 8.701, 24.242], [4.816, 3.111, 16.936], [5.17, 3.624, 20.55], [0.106, 6.12, 23.141], [7.112, 4.743, 24.621], [8.851, 9.96, 22.666], [3.675, 4.788, 17.35], [0.65, 3.312, 18.225], [0.108, 7.55, 24.668], [0.454, 0.484, 15.834], [7.06, 3.366, 20.879], [7.021, 10.0, 18.9], [1.735, 1.495, 18.709], [4.664, 8.639, 15.487], [5.989, 0.488, 14.772], [8.806, 10.72, 13.879], [2.332, 3.218, 17.072], [9.704, 8.176, 14.099], [6.217, 6.637, 14.792], [7.284, 2.691, 14.873], [8.142, 8.812, 17.72], [1.817, 8.694, 20.208], [7.475, 3.409, 17.413], [9.694, 9.77, 11.829], [8.527, 5.003, 14.904], [3.647, 8.93, 16.97], [0.272, 6.373, 15.561], [4.137, 10.195, 18.451]]}, "run_times": ["melt and quench of 2 cells with the learned potential PET-MAD, 64 runs (163 atoms): 2,093 to 5,482 s each on 4 vCPUs (AMD EPYC, Intel Xeon).", "r²SCAN relaxation, 128 runs (163 atoms): 359 to 2,235 s each on 16 vCPUs (AMD EPYC, Intel Xeon).", "HSE06 single point, 4 runs (163 atoms): 521 to 1,198 s each on 16 vCPUs (AMD EPYC, Intel Xeon)."]}